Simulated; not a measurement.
{"material": "amorphous Hf₂Tb₂O₇ on monolayer MoS₂", "family": "amorphous insulators on monolayer channels", "design": {"channel": "MoS2", "host": "Hf", "guest": "Tb", "share": 0.5, "nitrogen": 0}, "what": "one periodic stack of amorphous Hf₂Tb₂O₇ and monolayer MoS₂, with two interfaces", "formula": "Hf20Mo12Tb20H8O74S24", "method": "A stack is periodic, with one perfect trigonal prismatic sheet of 12 formula units between the two faces of a film of the insulator. The film was melted and quenched alone by the learned potential PET-MAD, with every mass set to 25 u, and four hydrogens on each face, which extra anions balance (two H₂O in an oxide). Restraints kept it within 21 Å, the anions apart, and each hydrogen on an anion near its face. That potential, with D3's dispersion, laid the sheet on the film and set the stack's height. Then r²SCAN+rVV10 relaxed its atoms for up to about eight steps at Γ, and r²SCAN at one other k-point lined up the sheet and the film's middle by the potentials at their atoms. The insulator's edges are medians over 6 cells of the glass alone, which PET-MAD quenched and r²SCAN relaxed. They are from PBE0 with 1/ε∞ of exact exchange, in one snapshot of PET-MAD's zero-point and 300 K vibrations. The sheet is cut from the 2H crystal, as r²SCAN+rVV10 relaxes that. Its edges are the free sheet's in HSE06, each moved as spin–orbit coupling moves r²SCAN's. The code is our DFT code, but for the crystal, the spin–orbit shifts and the glass's ε∞, which are VASP's.", "check_against_measurements": {"summary": "This method failed its check, against 20 barriers for holes by photoemission on MoS₂ and WS₂ of one or more layers. A change of insulator was 1.31 eV off (root mean square), where 0.5 was allowed and predicting no change gives 1.28. The values were 1.0 eV off, and the worst, one each of TiO₂ and ZnO, 2.5 eV. Three changes of channel on silica were 0.95 eV off, against 0.57. Six conduction edges by internal photoemission were from 0.4 eV too low to 1.4 eV too high. These figures are from before hydrogen was tethered to the anions in the melt. The channel's gap, which the barrier for electrons subtracts, is unchecked, as are the density, the permittivity and the bonds.", "properties": {}}, "known_limit": "Where our DFT code holds a lanthanide's 4f shell in the core, it uses pslibrary's PAW files with an added f projector. That projector was set by agreement with VASP, so a repeat in VASP isn't wholly independent.", "caveats": ["The barriers rest on the dipoles of the film's faces, which the potential and the assumed amount of hydrogen set, and the standard errors leave that out. The potential feels no long-range field, and nothing keeps a film unpolarised. So a stack's barriers are for the film's middle, between faces whose own can differ by 2 eV. An insulator that is grown on a sheet may meet it quite differently, and its screening of the sheet's gap isn't included.", "A stack has a gap if r²SCAN gives it over 0.3 eV at its one k-point. The others are averaged in, and the mean is unsound if they are the majority.", "The learned potential treated Tb as Y. DFT has Tb with its 4f shell in the core, so the edges leave out any 4f levels.", "By our own rule, a cell is partly crystallised if its cations' strongest Bragg peak is over half a perfect crystal's. Glassy ones have 0.15 to 0.4 of it, and some lie between.", "The hybrid's gaps of these glasses can miss those of real films by about 2 eV either way. Silica's is 9.9 eV against a measured 8.9 (Afanas'ev and Stesmans, 2000).", "The quick quench leaves defects in some films, such as molecules of water, or silicon with under four anions."], "against_photoemission": "This very pair wasn't compared. In the check's Hf₀.₆₄Al₀.₃₆O₁.₈₂ on multilayer MoS₂, the barrier for holes is 0.34 eV below one group's measured value. In the check's HfO₂ on multilayer MoS₂, the barrier for holes is 0.19 eV above the median of 2 series of measurements (whose values span 0.2 eV). This design may miss by another amount.", "this_stack": {"electron_barrier_ev": 3.508, "hole_barrier_ev": 0.415, "r2scan_gap_at_one_k_point_ev": 1.343}, "mean_of_all_stacks": {"electron_barrier_ev": 3.179, "hole_barrier_ev": 0.745, "percent_with_a_gap": 100.0}, "partly_crystallised": false, "strongest_bragg_peak_of_the_cations": 0.456, "closest_pair_across_without_hydrogen": {"atoms": "S–O", "angstrom": 2.88}, "hydrogens_on_no_anion": 0, "oxygens_with_two_or_more_hydrogens": 0, "quench_ps": 14.1, "structure_from_learned_potential": {"lattice_angstrom": [[11.0, 0.0, 0.0], [-5.5, 9.526, 0.0], [0.0, 0.0, 22.858]], "sites_fractional": [["Mo", 0.1292, 0.6509, 0.0657], ["S", 0.7949, 0.3184, 0.9971], ["S", 0.7931, 0.3188, 0.1315], ["Mo", 0.2938, 0.9837, 0.0661], ["S", 0.9632, 0.6527, 0.9985], ["S", 0.9611, 0.6498, 0.1337], ["Mo", 0.1256, 0.1494, 0.0681], ["S", 0.796, 0.8177, 0.9972], ["S", 0.7934, 0.8181, 0.1339], ["Mo", 0.2942, 0.4859, 0.0666], ["S", 0.962, 0.1516, 0.9985], ["S", 0.9567, 0.1493, 0.1339], ["Mo", 0.4595, 0.8161, 0.0645], ["S", 0.1289, 0.4848, 0.9975], ["S", 0.128, 0.4853, 0.1341], ["Mo", 0.459, 0.3164, 0.0659], ["S", 0.1276, 0.9862, 0.9993], ["S", 0.1279, 0.9834, 0.1357], ["Mo", 0.6266, 0.6525, 0.0652], ["S", 0.2901, 0.3156, 0.0004], ["S", 0.2938, 0.3185, 0.135], ["Mo", 0.7937, 0.9829, 0.0647], ["S", 0.4595, 0.6497, 0.9969], ["S", 0.461, 0.6531, 0.1339], ["Mo", 0.6258, 0.1496, 0.0645], ["S", 0.2931, 0.8177, 0.9971], ["S", 0.2948, 0.8172, 0.1336], ["Mo", 0.7936, 0.4857, 0.0647], ["S", 0.4592, 0.1506, 0.997], ["S", 0.4612, 0.1509, 0.1338], ["Mo", 0.9612, 0.8184, 0.0667], ["S", 0.6248, 0.4839, 0.9975], ["S", 0.6257, 0.4846, 0.1319], ["Mo", 0.9625, 0.3188, 0.0659], ["S", 0.6273, 0.9835, 0.9962], ["S", 0.6263, 0.9819, 0.1313], ["Hf", 0.6339, 0.8043, 0.5631], ["Hf", 0.047, 0.2256, 0.4223], ["O", 0.818, 0.5186, 0.4301], ["O", 0.6689, 0.2148, 0.4799], ["O", 0.3374, 0.1069, 0.3026], ["O", 0.3938, 0.8474, 0.3004], ["O", 0.0926, 0.8654, 0.8798], ["O", 0.9797, 0.4468, 0.752], ["O", 0.3909, 0.4796, 0.2809], ["Tb", 0.8089, 0.1556, 0.5311], ["O", 0.1593, 0.3501, 0.7813], ["O", 0.225, 0.9162, 0.6371], ["O", 0.3526, 0.8185, 0.5194], ["Tb", 0.5785, 0.521, 0.8212], ["O", 0.4467, 0.2225, 0.6474], ["Tb", 0.8352, 0.6523, 0.3448], ["O", 0.5465, 0.651, 0.4977], ["O", 0.8637, 0.1967, 0.6886], ["O", 0.631, 0.9382, 0.4949], ["Tb", 0.4616, 0.3605, 0.3408], ["Tb", 0.9192, 0.8559, 0.8217], ["O", 0.0066, 0.731, 0.5349], ["Tb", 0.5958, 0.2991, 0.5719], ["O", 0.6554, 0.8213, 0.2796], ["O", 0.2175, 0.3571, 0.4709], ["O", 0.7112, 0.0483, 0.8178], ["O", 0.6855, 0.7582, 0.8389], ["O", 0.4802, 0.7823, 0.6232], ["O", 0.1108, 0.6447, 0.846], ["O", 0.9673, 0.3136, 0.2433], ["Tb", 0.2561, 0.735, 0.6059], ["O", 0.8489, 0.3235, 0.8546], ["O", 0.9336, 0.0196, 0.755], ["O", 0.3954, 0.3719, 0.8745], ["Hf", 0.217, 0.5294, 0.7437], ["O", 0.2222, 0.5656, 0.3037], ["O", 0.3644, 0.0736, 0.8434], ["O", 0.9257, 0.6857, 0.7675], ["Tb", 0.8051, 0.377, 0.2564], ["O", 0.5749, 0.1481, 0.7363], ["O", 0.6004, 0.0984, 0.582], ["O", 0.0774, 0.1395, 0.2643], ["Tb", 0.9988, 0.903, 0.4841], ["O", 0.6249, 0.2765, 0.3302], ["O", 0.426, 0.6422, 0.7735], ["Tb", 0.9299, 0.2156, 0.7956], ["Hf", 0.4398, 0.6822, 0.3055], ["O", 0.9837, 0.2826, 0.3491], ["O", 0.8095, 0.609, 0.872], ["Tb", 0.7913, 0.3174, 0.3992], ["O", 0.809, 0.7612, 0.4272], ["O", 0.905, 0.0596, 0.4686], ["O", 0.6598, 0.1246, 0.2511], ["O", 0.9821, 0.6302, 0.6442], ["Hf", 0.1163, 0.0469, 0.334], ["Hf", 0.9288, 0.0339, 0.671], ["O", 0.3605, 0.3278, 0.5655], ["Hf", 0.2589, 0.1043, 0.6104], ["O", 0.6223, 0.5537, 0.7264], ["Tb", 0.215, 0.3929, 0.6025], ["Hf", 0.5115, 0.048, 0.3309], ["Hf", 0.485, 0.0151, 0.4946], ["O", 0.7378, 0.5422, 0.258], ["O", 0.9072, 0.36, 0.5776], ["O", 0.149, 0.63, 0.4302], ["O", 0.7753, 0.9933, 0.6079], ["Tb", 0.6241, 0.0341, 0.6697], ["O", 0.7265, 0.3964, 0.6539], ["Tb", 0.5957, 0.16, 0.832], ["O", 0.219, 0.278, 0.3547], ["O", 0.9222, 0.008, 0.3563], ["Hf", 0.5706, 0.3306, 0.7181], ["Tb", 0.8503, 0.0929, 0.2837], ["Hf", 0.5369, 0.6558, 0.6912], ["O", 0.1478, 0.9488, 0.769], ["Hf", 0.0713, 0.7944, 0.7061], ["Hf", 0.5811, 0.8449, 0.8061], ["O", 0.6367, 0.8646, 0.7203], ["O", 0.6496, 0.6657, 0.6192], ["O", 0.0588, 0.8398, 0.3345], ["O", 0.194, 0.5514, 0.5469], ["O", 0.414, 0.318, 0.7631], ["O", 0.9428, 0.8563, 0.6573], ["O", 0.9491, 0.3219, 0.4611], ["O", 0.9328, 0.5241, 0.3232], ["Hf", 0.3046, 0.2333, 0.4868], ["Hf", 0.9168, 0.4099, 0.6637], ["O", 0.1391, 0.0782, 0.5392], ["Tb", 0.329, 0.6259, 0.4688], ["O", 0.6781, 0.3894, 0.7986], ["O", 0.725, 0.5173, 0.5391], ["O", 0.3895, 0.1167, 0.5302], ["Hf", 0.1515, 0.3578, 0.2875], ["Hf", 0.2425, 0.8543, 0.8224], ["O", 0.1318, 0.5051, 0.6599], ["O", 0.1256, 0.1709, 0.6465], ["Hf", 0.9111, 0.5147, 0.8221], ["O", 0.0218, 0.0944, 0.8596], ["O", 0.6149, 0.5593, 0.3698], ["Tb", 0.9903, 0.5329, 0.503], ["O", 0.4743, 0.7199, 0.3874], ["O", 0.8233, 0.8192, 0.5438], ["O", 0.3436, 0.5016, 0.6774], ["O", 0.1595, 0.0837, 0.424], ["O", 0.4311, 0.8752, 0.8392], ["Hf", 0.6571, 0.5604, 0.4599], ["O", 0.2208, 0.7466, 0.7366], ["Tb", 0.2486, 0.1809, 0.8154], ["Tb", 0.7132, 0.8955, 0.4126], ["O", 0.4871, 0.3562, 0.4439], ["Hf", 0.8469, 0.6829, 0.5963], ["Tb", 0.1561, 0.7002, 0.3443], ["O", 0.4306, 0.0088, 0.4098], ["O", 0.6931, 0.0637, 0.3601], ["H", 0.6766, 0.5504, 0.2302], ["H", 0.6877, 0.7835, 0.2491], ["H", 0.628, 0.0816, 0.2131], ["H", 0.3332, 0.104, 0.2603], ["H", 0.0213, 0.105, 0.9015], ["H", 0.8002, 0.6011, 0.9138], ["H", 0.0561, 0.7841, 0.9047], ["H", 0.3609, 0.395, 0.9087]]}, "structure_after_r2scan": {"lattice_angstrom": [[11.0, 0.0, 0.0], [-5.5, 9.526, 0.0], [0.0, 0.0, 22.858]], "sites_fractional": [["Mo", 0.0769, 0.6656, 0.0636], ["S", 0.7427, 0.3337, 0.9954], ["S", 0.7414, 0.3321, 0.1314], ["Mo", 0.2424, 0.999, 0.0636], ["S", 0.9102, 0.6669, 0.9974], ["S", 0.9109, 0.6672, 0.1323], ["Mo", 0.0745, 0.1652, 0.0652], ["S", 0.7428, 0.8312, 0.9944], ["S", 0.7423, 0.8336, 0.1314], ["Mo", 0.2411, 0.4984, 0.0647], ["S", 0.9106, 0.1671, 0.9947], ["S", 0.9049, 0.162, 0.1318], ["Mo", 0.4075, 0.8308, 0.0623], ["S", 0.0757, 0.498, 0.9951], ["S", 0.0744, 0.4992, 0.1326], ["Mo", 0.408, 0.3323, 0.0647], ["S", 0.0761, 0.0007, 0.9962], ["S", 0.0761, 0.9982, 0.1328], ["Mo", 0.5752, 0.6655, 0.0634], ["S", 0.2406, 0.3314, 0.9968], ["S", 0.2408, 0.3323, 0.1339], ["Mo", 0.742, 0.9986, 0.0617], ["S", 0.4072, 0.6629, 0.9948], ["S", 0.4092, 0.6668, 0.1321], ["Mo", 0.574, 0.1655, 0.063], ["S", 0.2421, 0.8325, 0.9946], ["S", 0.2433, 0.832, 0.1319], ["Mo", 0.742, 0.5, 0.0644], ["S", 0.4076, 0.1671, 0.9951], ["S", 0.4086, 0.1648, 0.1325], ["Mo", 0.9097, 0.8337, 0.064], ["S", 0.5745, 0.4979, 0.9956], ["S", 0.5752, 0.5003, 0.1324], ["Mo", 0.9093, 0.332, 0.0638], ["S", 0.5743, 0.9995, 0.9934], ["S", 0.5737, 0.9965, 0.1289], ["Hf", 0.6548, 0.7991, 0.5642], ["Hf", 0.066, 0.2218, 0.4226], ["O", 0.8353, 0.5128, 0.4279], ["O", 0.6881, 0.2094, 0.4808], ["O", 0.3575, 0.1043, 0.3045], ["O", 0.4157, 0.8461, 0.2993], ["O", 0.0914, 0.8602, 0.8839], ["O", 0.9913, 0.4425, 0.7541], ["O", 0.4086, 0.4749, 0.28], ["Tb", 0.829, 0.1488, 0.5318], ["O", 0.1736, 0.349, 0.7838], ["O", 0.2468, 0.9136, 0.6402], ["O", 0.3708, 0.8112, 0.5192], ["Tb", 0.5801, 0.5107, 0.8236], ["O", 0.4702, 0.2207, 0.6472], ["Tb", 0.8547, 0.6495, 0.3445], ["O", 0.5715, 0.6527, 0.4962], ["O", 0.8808, 0.1932, 0.6898], ["O", 0.6509, 0.9344, 0.4965], ["Tb", 0.4794, 0.3576, 0.3423], ["Tb", 0.9238, 0.8486, 0.8207], ["O", 0.0321, 0.7311, 0.537], ["Tb", 0.6269, 0.2977, 0.5725], ["O", 0.6735, 0.8211, 0.2782], ["O", 0.2363, 0.353, 0.4722], ["O", 0.7199, 0.0405, 0.8178], ["O", 0.6909, 0.752, 0.8428], ["O", 0.4977, 0.7745, 0.6235], ["O", 0.1098, 0.6437, 0.855], ["O", 0.9866, 0.3098, 0.2417], ["Tb", 0.2703, 0.7285, 0.6051], ["O", 0.8572, 0.318, 0.8567], ["O", 0.9544, 0.0195, 0.7556], ["O", 0.3845, 0.3662, 0.8776], ["Hf", 0.2325, 0.5245, 0.7431], ["O", 0.241, 0.5646, 0.2984], ["O", 0.3719, 0.0669, 0.8489], ["O", 0.9398, 0.6823, 0.7677], ["Tb", 0.8205, 0.3721, 0.2573], ["O", 0.5943, 0.1491, 0.7368], ["O", 0.6169, 0.0887, 0.5824], ["O", 0.0974, 0.1368, 0.2649], ["Tb", 0.0211, 0.9004, 0.4846], ["O", 0.6447, 0.273, 0.3299], ["O", 0.4385, 0.6341, 0.7742], ["Tb", 0.9404, 0.2115, 0.7959], ["Hf", 0.4579, 0.6782, 0.3047], ["O", 0.9975, 0.2772, 0.3491], ["O", 0.8085, 0.5991, 0.8705], ["Tb", 0.8105, 0.3089, 0.3997], ["O", 0.8312, 0.7559, 0.4281], ["O", 0.9254, 0.0536, 0.4685], ["O", 0.6775, 0.1182, 0.2514], ["O", 0.0065, 0.6292, 0.6454], ["Hf", 0.1357, 0.0441, 0.3356], ["Hf", 0.9509, 0.0312, 0.6715], ["O", 0.3832, 0.3275, 0.5663], ["Hf", 0.2831, 0.1007, 0.611], ["O", 0.6337, 0.5491, 0.7294], ["Tb", 0.2312, 0.3847, 0.6024], ["Hf", 0.5299, 0.0437, 0.3324], ["Hf", 0.5038, 0.0093, 0.4965], ["O", 0.7494, 0.5351, 0.256], ["O", 0.9073, 0.3538, 0.5787], ["O", 0.1643, 0.6208, 0.4294], ["O", 0.7954, 0.9886, 0.6095], ["Tb", 0.643, 0.0292, 0.6712], ["O", 0.7473, 0.4069, 0.6563], ["Tb", 0.6065, 0.1549, 0.8324], ["O", 0.2352, 0.2779, 0.3553], ["O", 0.9413, 0.0018, 0.3572], ["Hf", 0.5863, 0.3302, 0.7187], ["Tb", 0.868, 0.0872, 0.2855], ["Hf", 0.5524, 0.6516, 0.6911], ["O", 0.164, 0.9429, 0.7709], ["Hf", 0.0906, 0.7901, 0.7078], ["Hf", 0.5881, 0.8367, 0.8078], ["O", 0.6504, 0.8571, 0.7225], ["O", 0.6706, 0.6617, 0.6207], ["O", 0.0796, 0.8386, 0.3352], ["O", 0.2028, 0.5414, 0.5471], ["O", 0.4254, 0.3079, 0.764], ["O", 0.9623, 0.8526, 0.6593], ["O", 0.9696, 0.3162, 0.4626], ["O", 0.955, 0.5246, 0.3206], ["Hf", 0.3264, 0.232, 0.4884], ["Hf", 0.9319, 0.4067, 0.6651], ["O", 0.1612, 0.0785, 0.5404], ["Tb", 0.344, 0.6164, 0.4694], ["O", 0.6878, 0.3846, 0.8007], ["O", 0.7519, 0.518, 0.5381], ["O", 0.4103, 0.1138, 0.5318], ["Hf", 0.1687, 0.3549, 0.2873], ["Hf", 0.2506, 0.8493, 0.8274], ["O", 0.1443, 0.4961, 0.6601], ["O", 0.148, 0.166, 0.648], ["Hf", 0.9173, 0.5086, 0.823], ["O", 0.0268, 0.0907, 0.8606], ["O", 0.6328, 0.5622, 0.3695], ["Tb", 0.0033, 0.5278, 0.503], ["O", 0.4853, 0.7137, 0.3867], ["O", 0.845, 0.817, 0.5453], ["O", 0.359, 0.4961, 0.6774], ["O", 0.1827, 0.0842, 0.4242], ["O", 0.4378, 0.8659, 0.8421], ["Hf", 0.6773, 0.5568, 0.4599], ["O", 0.2312, 0.7345, 0.7432], ["Tb", 0.253, 0.169, 0.8148], ["Tb", 0.7282, 0.8854, 0.4144], ["O", 0.5069, 0.3548, 0.4434], ["Hf", 0.8688, 0.6805, 0.5974], ["Tb", 0.1787, 0.6996, 0.3435], ["O", 0.4491, 0.0034, 0.4109], ["O", 0.7113, 0.0586, 0.3616], ["H", 0.6742, 0.5353, 0.2343], ["H", 0.7066, 0.7803, 0.2492], ["H", 0.6372, 0.0664, 0.2156], ["H", 0.354, 0.1041, 0.2621], ["H", 0.0312, 0.1029, 0.9025], ["H", 0.8185, 0.6182, 0.9117], ["H", 0.0551, 0.7648, 0.8976], ["H", 0.3228, 0.4043, 0.8827]]}, "definitions": "The barrier for holes is the channel's valence edge less the insulator's, and that for electrons is the insulator's conduction edge less the channel's. By our own rule, the glass's valence edge passes over one filled level for every 20 anions, which in oxides usually puts it 0.2 to 0.7 eV under the highest, and with nitrogen can put it further. Its conduction edge passes over up to as many empty levels that are spread over fewer than ten atoms.", "run_times": ["r²SCAN and HSE06 on the channel in our DFT code, 2 runs (3 to 12 atoms): 8 to 30 s each on 16 vCPUs (AMD EPYC, Intel Xeon).", "melt, quench and vibrations of the glass with PET-MAD, 6 runs (99 atoms): 1,661 to 1,949 s each on 4 vCPUs (AMD EPYC).", "r²SCAN relaxation of the glass in our DFT code, 6 runs (99 atoms): 117 to 983 s each on 16 vCPUs (AMD EPYC, Intel Xeon).", "levels of the glass in our DFT code, once with HSE06 and twice with dielectric-dependent PBE0, 6 runs (99 atoms): 325 to 671 s each on 16 vCPUs (AMD EPYC, Intel Xeon).", "melt and quench of the film with PET-MAD, 16 runs (122 atoms): 697 to 2,411 s each on 4 vCPUs (AMD EPYC, Intel Xeon).", "relaxation of the sheet on the film with PET-MAD and D3, 16 runs (158 atoms): 283 to 1,664 s each on 4 vCPUs (AMD EPYC, Intel Xeon).", "r²SCAN+rVV10 relaxation of the stack in our DFT code, 16 runs (158 atoms): 76 to 209 s each on 16 vCPUs (AMD EPYC)."]}